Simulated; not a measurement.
{"formula": "Hf2Co", "space_group": "Fd-3m", "property": "orbital make-up of the electronic states", "method": {"name": "r²SCAN, with Löwdin's projections of the states", "program": "our DFT code", "known_error": "In our tests on 61 crystals, our DFT code and VASP agreed within 0.05 eV on a centre and 1 point on a share nine times in ten, but another choice of orbitals often changes a share by 10 to 60% of itself, and typically moves a centre by 0.1 eV, or by 0.3 for an early metal's d and 0.7 for a metal's p."}, "notes": ["Our DFT code projects the states on free atoms' orbitals, made orthogonal by Löwdin's method, and our own script averages over energy, so counts and shares are approximate.", "A shell's centre is the mean energy of the middle 80% of its filled states, over all its element's atoms, and its marks are the means around their 10% and 90% points. Its count includes its share of the bonds, so a formally empty shell has one too.", "Energies are from the Fermi level, and states are counted down to −12 eV, or −17 for Hf 5d. A shell may have gaps between its marks, so its centre is a mean and needn't be a level. Weight in a distant band can pull a mark far out, and the centre too.", "Densities of states are of both spins, and are converged to about 5%, except beside narrow peaks and in dips. Those at the Fermi level are averaged over about 0.1 eV, so beside a steep edge they take in its tail.", "The rest of the states lies in shells that aren't named, such as most elements' outer s, or in no orbital, as between the atoms. Most metals' empty p shells aren't projected on, so their neighbours' counts and shares take in part of that weight.", "These states are calculated without spin–orbit coupling, which would split Hf 5d.", "The remaining notes are on the crystal's structure and ground state.", "A real form can lie above another if it is made at high pressure or temperature. DFT can also misrank two forms, as r²SCAN puts rutile above anatase, and hcp Co above bcc.", "r²SCAN puts the magnetic metals Cr, Fe and Co too low in energy beside many of their compounds, so one that has been made can seem unstable, most of all where that element is among its competing phases."], "structure": {"origin_choice": 2, "cell": {"a": 11.963}, "sites": [["Hf", "16c", 0, 0, 0], ["Hf", "48f", 0.4372, 0.125, 0.125], ["Co", "32e", 0.2223, 0.2223, 0.2223]], "relaxed_in": "r²SCAN", "starting_structure": "a calculated one from the Materials Project"}, "values": {"filled_shells": {"Hf 5d": {"electrons_per_atom": 3.1, "centre_eV": -2.15, "lower_mark_eV": -3.9, "upper_mark_eV": -0.5}, "Co 3d": {"electrons_per_atom": 7.9, "centre_eV": -1.8, "lower_mark_eV": -2.9, "upper_mark_eV": -0.8}}, "states_at_the_fermi_level_per_eV_per_atom": 0.8, "mean_states_per_eV_per_atom_in_ranges_from_the_fermi_level": {"−1.5 to 0 eV": 1.13, "−0.3 to 0 eV": 0.78, "0 to 0.3 eV": 0.93, "0 to 1.5 eV": 1.03}, "shares_at_the_fermi_level_percent": {"Hf 5d": 53, "Co 3d": 27, "the rest": 19}, "states_at_the_fermi_level_per_eV_per_atom_of_its_element": {"Hf 5d": 0.64, "Co 3d": 0.66}}, "ground_state": {"method": "r²SCAN", "program": "our DFT code", "energy_above_hull_meV_per_atom": 85, "magnetic_order": "none"}, "notes_on_the_results": {"notes": ["Within 1.5 eV of the Fermi level the density of states, per eV and atom and averaged over about 0.1 eV, is highest (1.97) at −1.30 eV. It stays above half of that from −2.43 to −0.93 eV, which reaches beyond those 1.5 eV. Within 1.5 eV of the Fermi level it is lowest (0.48) at +0.40 eV.", "The remaining notes are on the crystal's structure and ground state.", "Another structure of this formula, one built by analogy in space group I4/mcm, lies 14 meV per atom below the crystal."]}, "run_times": {"this_property": ["Our DFT code, r²SCAN single point with density of states (24 atoms, 5×5×5 k-mesh, 10×10×10 k-mesh for the density of states): 66 s on 16 vCPUs (AMD EPYC)."]}}